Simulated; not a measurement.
{"formula": "Pd8AgBi2", "space_group": "Immm", "property": "Bader charges", "method": {"name": "r²SCAN, with Bader's analysis of the density", "program": "our DFT code", "known_error": "In our tests on over 100 crystals, our DFT code's and VASP's mean charges of an element differed by 0.01 e in the median, and by about 0.3 e at most, in perchlorates, where our DFT code's match a calculation with all the electrons."}, "notes": ["A Bader charge is not an oxidation state: in a salt it's usually smaller, and in an alloy it also counts how the atoms share the space.", "Our own script averages the atoms' charges, and gives any maximum of the density on a bond between two like atoms of a non-metal or metalloid to those atoms.", "Electrons between the atoms, as in an electride, count as an atom's unless the density has a maximum there.", "The values leave out spin–orbit coupling."], "structure": {"cell": {"a": 4.092, "b": 7.829, "c": 11.981}, "sites": [["Pd", "4g", 0, 0.2537, 0], ["Pd", "4i", 0, 0, 0.1629], ["Pd", "8l", 0, 0.2456, 0.3375], ["Ag", "2b", 0, 0.5, 0.5], ["Bi", "4j", 0.5, 0, 0.3352]], "relaxed_in": "r²SCAN", "starting_structure": "a calculated one from the Alexandria database"}, "values": {"mean_charges_e": {"Pd": -0.18, "Ag": 0.12, "Bi": 0.65}, "mean_basin_volumes_Å3": {"Pd": 17.0, "Ag": 15.4, "Bi": 20.1}}, "ground_state": {"method": "r²SCAN", "program": "our DFT code", "energy_above_hull_meV_per_atom": 22, "magnetic_order": "none"}, "run_times": {"this_property": ["Our DFT code, r²SCAN single point with Bader charges (11 atoms, 540 k-points): 19 s on 16 vCPUs (Intel Xeon)."]}}